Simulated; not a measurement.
{"formula": "CsLi4NbO5", "space_group": "P-1", "property": "spin–orbit splittings at the band edges", "method": {"name": "r²SCAN with spin–orbit coupling", "program": "dft", "known_error": "In our tests on 11 semiconductors with no atom heavier than tellurium, r²SCAN's split-off energies were typically 5% under the measured ones (in Carrier and Wei, arXiv:cond-mat/0403409), while its gaps are usually too narrow, and its spin splittings have had only one test against measurement (Sakano et al., arXiv:1205.3005)."}, "notes": ["The bands, and so the gap, were made self-consistent with spin–orbit coupling, with no atom moved.", "The crystal has an inversion, which with time reversal keeps every level twofold, so no band's spins are split.", "The remaining notes are on the crystal's structure and ground state.", "In a wide-gap oxide of Ti, V, Nb, Ta, Mo or W, the gap in r²SCAN is typically 0 to 15% below the measured edge of absorption, by our tests."], "values": {"r²SCAN_gap_without_the_coupling_eV": 4.21, "r²SCAN_gap_with_the_coupling_eV": 4.21, "valence_top_at": "Γ", "conduction_bottom_at": "Γ", "valence_spin_splitting_meV": 0, "valence_spin_splitting_coefficient_α_eV_Å": 0, "conduction_spin_splitting_meV": 0, "conduction_spin_splitting_coefficient_α_eV_Å": 0}, "structure": {"cell": {"a": 5.878, "b": 5.906, "c": 9.391, "alpha": 95.58, "beta": 99.65, "gamma": 119.73}, "sites": [["Cs", "2i", 0.1168, 0.2809, 0.3999], ["Li", "2i", 0.1041, 0.9089, 0.0736], ["Li", "2i", 0.1645, 0.5173, 0.1102], ["Li", "2i", 0.3993, 0.0796, 0.9105], ["Li", "2i", 0.4128, 0.9227, 0.316], ["Nb", "2i", 0.3368, 0.5107, 0.8271], ["O", "2i", 0.0449, 0.7412, 0.2462], ["O", "2i", 0.2405, 0.7312, 0.9586], ["O", "2i", 0.2813, 0.2729, 0.0242], ["O", "2i", 0.4073, 0.7202, 0.6866], ["O", "2i", 0.4486, 0.2741, 0.7501]], "relaxed_in": "r²SCAN", "starting_structure": "a guess, made by putting other elements into another crystal's structure, and relaxing or resizing it with learned potentials"}, "ground_state": {"method": "r²SCAN", "program": "dft", "energy_above_hull_meV_per_atom": 0, "magnetic_order": "none"}, "notes_on_the_results": {"notes": ["Without the coupling, neither edge is a threefold level that lies clear of the other bands, so no split-off energy is given."]}, "run_times": {"this_property": ["r²SCAN+SOC single point with band energies (22 atoms, 40 k-points, with a search for the band edges over many further k-points): 35 s on 16 vCPUs (Intel Xeon)."]}}